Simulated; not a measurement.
{"formula": "NaPmMgBr6", "space_group": "P-31c", "property": "relaxed structure and formation energy", "method": {"name": "r²SCAN+rVV10", "program": "our DFT code"}, "notes": ["A learned potential took the relaxation's first steps, and DFT finished it. No distortion of lower symmetry was looked for, except any that an order of spins or orbitals brings, so the crystal may be unstable against one.", "The hull is built from a list of measured and predicted phases of these elements, in the same method. Most of those were relaxed by a learned potential and then loosely by DFT, which in a few left the potential's cell as it was.", "The density takes Pm's mass number as 145.", "Our list of phases has no other structure of this formula, so none was compared.", "Pm is calculated as trivalent, with its 4f electrons held in the core, so their moment and levels are left out. Its PAW file is pslibrary's, regenerated with an added f projector that was set by agreement with VASP.", "Holding 4f in the core leaves false steps in formation energy from one lanthanide to the next. The energy above the hull mostly cancels these steps. A frozen 4f shell overstates the lanthanides' contraction. In our r²SCAN tests against measured cells, insulators' volumes were typically 2% too large with Pr or Nd and 1 to 2% too small with Dy to Tm, against 0.5% too large with Y, La or Lu.", "Promethium has no stable isotope, so this crystal is radioactive.", "The gap in r²SCAN+rVV10 is usually too narrow, but the 4f levels that are left out, above all Pr's and Tb's, can really lie inside a wide gap, and make the real one narrower still."], "values": {"formation_energy_eV_per_atom": -1.898, "energy_above_hull_meV_per_atom": 38, "band_gap_eV": 4.38, "gap_is_direct": false, "least_direct_gap_eV": 4.4, "density_g_per_cm3": 4.06, "volume_Å3_per_atom": 30.53, "magnetic_order_without_4f_moments": "none", "dimensions_of_bonding": 3, "is_polar": false, "nearest_neighbours_Å": {"Mg–Br": 2.68, "Pm–Br": 2.87, "Na–Br": 2.96}, "neighbours": {"Na": "6 Br at 2.96 Å [NaBr₆ octahedron]", "Pm": "6 Br at 2.87 Å [PmBr₆ octahedron, angles 82 to 93°]", "Mg": "6 Br at 2.68 Å [MgBr₆ octahedron]", "Br": "1 Mg at 2.68 Å, 1 Pm at 2.87 Å and 1 Na at 2.96 Å"}, "lowest_mixture_of_other_formulas": [{"formula": "PmBr3", "space_group": "Cmcm", "share_of_atoms": 0.444, "formation_energy_eV_per_atom": -2.172, "structure_is_by_analogy": true}, {"formula": "MgBr2", "space_group": "P-3m1", "share_of_atoms": 0.333, "formation_energy_eV_per_atom": -1.71, "structure_is_from": "the Materials Project"}, {"formula": "NaBr", "space_group": "Fm-3m", "share_of_atoms": 0.222, "formation_energy_eV_per_atom": -1.8, "structure_is_from": "the Materials Project"}], "energy_above_that_mixture_meV_per_atom": 38}, "structure": {"cell": {"a": 7.035, "c": 12.82}, "sites": [["Na", "2b", 0, 0, 0], ["Pm", "2c", "1/3", "2/3", 0.25], ["Mg", "2d", "2/3", "1/3", 0.25], ["Br", "12i", 0.021, 0.361, 0.6278]], "relaxed_in": "r²SCAN+rVV10", "before_relaxation": {"source": "a calculated one from the Alexandria database", "space_group": "P-31c", "cell": {"a": 7.16, "c": 13.326}, "sites": [["Na", "2b", 0, 0, 0], ["Pm", "2c", "1/3", "2/3", 0.25], ["Mg", "2d", "2/3", "1/3", 0.25], ["Br", "12i", 0.0192, 0.3652, 0.6314]]}}, "notes_on_the_results": {"notes": ["Through its 6 Br, Na shares corners with 6 Pm and 6 Mg. Through its 6 Br, Pm shares edges with 3 Mg, and corners with 6 Na. Through its 6 Br, Mg shares edges with 3 Pm, and corners with 6 Na.", "The formation energy is relative to bcc Na, double hcp Pm, hcp Mg and solid Br₂.", "No moments survive from a start with parallel spins.", "The band gap is indirect, from Γ to a point near k = (0.67, −0.33, 0.17). The least direct gap lies at Γ. Here k is in the reciprocal axes of the conventional cell."], "on_the_method": {"known_error": "On compounds with a large volume per atom in our tests, it missed measured formation enthalpies by 0.06 eV per atom and volumes by 1.7% on average. Its competing phases and elements may have used any of our builds. Put on one zero, their energies agreed within 0.13 meV per atom in nine of ten, but about one magnetic run in fifty ended in another state."}}, "run_times": {"relaxation_and_ground_state": ["The learned potential PET-OMat, first guess at the structure, which DFT may not use (18 atoms): 10 s on 4 vCPUs (Intel Xeon).", "Our DFT code, r²SCAN+rVV10 single point (18 atoms, 32 k-points, spin-polarised): 5 s on 16 vCPUs (AMD EPYC).", "Our DFT code, r²SCAN+rVV10 single point (18 atoms, 75 k-points): 9 s on 4 vCPUs (AMD EPYC).", "Our DFT code, r²SCAN+rVV10 relaxation (18 atoms, 32 k-points, 5 steps): 9 s on 16 vCPUs (AMD EPYC).", "Our DFT code, r²SCAN+rVV10 single point with band energies, 2 runs (18 atoms, 32 k-points): 7 s (bands at 25 k-points) and 7 s (bands at 16 k-points) on 16 vCPUs (AMD EPYC).", "Together these used 8.7 vCPU-minutes."]}}